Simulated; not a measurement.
{"formula": "MnNi3", "space_group": "Pm-3m", "property": "surface energy and work function", "of": {"face": "(1 0 0)", "terminations": ["MnNi, with 2 Ni at 1.77 Å beneath it as cut", "2 Ni, with MnNi at 1.77 Å beneath it as cut"]}, "method": {"name": "r²SCAN on a slab", "program": "dft", "known_error": "In our r²SCAN tests on four faces of Fe and Ni, work functions were 0.25 to 1.0 eV too low, and Fe's mean surface energy matched measurement; other magnets' are untested."}, "notes": ["The slab was started in the crystal's magnetic order, and no other was tried at the face.", "The surface stress is rough: in our test on one face of a metal, it went from 0.8 to 1.9 N/m with the mesh and the thickness.", "The moments are sizes, for each element's outermost atoms, however deep those lie. Each is within a sphere whose radius is about 0.4 of its atom's shortest bond, so a change in that bond at the face changes the value by that alone.", "The cut breaks 31.8 Mn–Ni (2.51 Å) and 31.8 Ni–Ni (2.51 Å) bonds per nm², for the two new faces together.", "The slab's two sides differ, so its energy and stress are their means, and any pair of numbers is in the order of the terminations.", "The slab is bare and stoichiometric. A learned potential (PET-OMat) chose its cut and starting positions, from which r²SCAN relaxed it, with its middle held. A reconstruction may have been missed, and no other thickness was tried.", "The remaining notes are on the crystal's structure and ground state.", "r²SCAN can give a metal moments that are too large, or that the real one lacks, and can choose the wrong order."], "structure": {"cell": {"a": 3.549}, "sites": [["Mn", "1a", 0, 0, 0], ["Ni", "3c", 0, 0.5, 0.5]], "relaxed_in": "r²SCAN", "starting_structure": "a measured one from the Crystallography Open Database", "slab": {"atoms": 12, "thickness_A": 10.6, "surface_cell": {"a": 3.55, "b": 3.55, "gamma": 90.0}}}, "values": {"mean_surface_energy_J_per_m2": 2.48, "work_function_eV": [4.51, 4.6], "mean_tensile_surface_stress_averaged_over_directions_N_per_m": 1.5, "outer_atoms_move_out_from_slab_middle_A": [{"Mn": 0.06, "Ni": -0.13}, {"Ni": -0.05}], "moment_within_spheres_of_topmost_atoms_μB": [{"Mn": 3.93, "Ni": 0.69}, {"Mn": 3.53, "Ni": 0.87}], "their_moment_within_spheres_in_the_crystal_μB": [{"Mn": 3.54, "Ni": 0.74}, {"Mn": 3.54, "Ni": 0.74}]}, "ground_state": {"method": "r²SCAN", "program": "dft", "energy_above_hull_meV_per_atom": 0, "magnetic_order": "ferromagnetic"}, "run_times": {"this_property": ["The learned potential PET-OMat, first guess at the structure, which DFT may not use (4 atoms): 7 s on 4 vCPUs (Intel Xeon).", "The learned potential PET-OMat, screening and relaxations of candidate slabs, 3 runs (at most 96 atoms): from 22 s (1 face) to 67 s (8 faces) on 16 vCPUs, summing to 1.9 min.", "r²SCAN relaxation in a fixed cell, 4 runs (spin-polarised, cell with vacuum, 4 steps): from 1.7 min (20 atoms, 64 k-points) to 27 min (40 atoms, 48 k-points) on 16 vCPUs, summing to 39 min.", "r²SCAN single point, 5 runs (spin-polarised): from 53 s (20 atoms, 121 k-points, cell with vacuum) to 6.7 min (20 atoms, 176 k-points, cell with vacuum) on 16 vCPUs (AMD EPYC), summing to 18 min.", "r²SCAN single point, 3 runs (4 atoms, spin-polarised): from 99 s (4,864 k-points) to 3.8 min (3,872 k-points) on 4 vCPUs, summing to 7.7 min.", "Together these used 16 vCPU-hours.", "These runs were for 4 cuts of its faces together."]}}